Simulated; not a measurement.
{"formula": "KNa2Ag3Cl6", "space_group": "C2/m", "property": "orbital make-up of the electronic states", "method": {"name": "r²SCAN+rVV10, with Löwdin's projections of the states", "program": "our DFT code", "known_error": "In our tests on 61 crystals, our DFT code and VASP agreed within 0.05 eV on a centre and 1 point on a share nine times in ten, but another choice of orbitals often changes a share by 10 to 60% of itself, and typically moves a centre by 0.1 eV, or by 0.3 for an early metal's d and 0.7 for a metal's p."}, "notes": ["Our DFT code projects the states on free atoms' orbitals, made orthogonal by Löwdin's method, and our own script averages over energy, so counts and shares are approximate.", "A shell's centre is the mean energy of the middle 80% of its filled states, over all its element's atoms, and its marks are the means around their 10% and 90% points. Its count includes its share of the bonds, so a formally empty shell has one too.", "Energies are from the valence-band top, and states are counted down to −12 eV, or −17 for K 3p and Cl 3p. A shell may have gaps between its marks, so its centre is a mean and needn't be a level. Weight in a distant band can pull a mark far out, and the centre too.", "The shares of the highest filled and the lowest empty state are means over any states that are degenerate with them. Those within 0.3 eV can differ, since a flatter band nearby can outweigh that state.", "The remaining notes are on the crystal's structure and ground state.", "r²SCAN+rVV10 puts Cu's and Ag's filled d levels too high, so such a compound's gap is typically 1 to 2 eV too narrow, and can close."], "caution": "Some of these results are doubtful; see the notes after them.", "values": {"filled_shells": {"K 3p": {"electrons_per_atom": 6.0, "centre_eV": -12.28, "lower_mark_eV": -12.4, "upper_mark_eV": -12.2}, "Ag 4d": {"electrons_per_atom": 9.9, "centre_eV": -1.67, "lower_mark_eV": -3.3, "upper_mark_eV": -0.4}, "Cl 3p": {"electrons_per_atom": 5.7, "centre_eV": -2.67, "lower_mark_eV": -3.8, "upper_mark_eV": -0.6}}, "shares_within_0.3_eV_of_the_valence_band_top_percent": {"Ag 4d": 54, "Cl 3p": 44, "the rest": 2}, "shares_within_0.3_eV_of_the_conduction_band_bottom_percent": {"Cl 3p": 6, "the rest": 94}, "shares_of_the_highest_filled_state_percent": {"Ag 4d": 52, "Cl 3p": 47, "the rest": 1}, "shares_of_the_lowest_empty_state_percent": {"Cl 3p": 2, "the rest": 97}}, "structure": {"cell": {"a": 17.179, "b": 4.028, "c": 7.961, "beta": 101.62}, "sites": [["K", "2a", 0, 0, 0], ["Na", "4i", 0.3309, 0, 0.6605], ["Ag", "2c", 0, 0, 0.5], ["Ag", "4i", 0.3361, 0, 0.1686], ["Cl", "4i", 0.1665, 0, 0.5842], ["Cl", "4i", 0.1761, 0, 0.0902], ["Cl", "4i", 0.4984, 0, 0.2721]], "relaxed_in": "r²SCAN+rVV10", "starting_structure": "a calculated one from the Alexandria database"}, "ground_state": {"method": "r²SCAN+rVV10", "program": "our DFT code", "energy_above_hull_meV_per_atom": 30, "magnetic_order": "none"}, "notes_on_the_results": {"notes": ["The highest energy at which K 3p holds most of the states is −12.12 eV, and the next band begins 7.85 eV above that.", "The rest of the states lies in shells that aren't named, such as most elements' outer s, or in no orbital, as between the atoms. At the conduction-band bottom it is so large that the named shells are a poor description. Most metals' empty p shells aren't projected on, so their neighbours' counts and shares take in part of that weight."]}, "run_times": {"this_property": ["Our DFT code, r²SCAN+rVV10 single point with density of states (12 atoms, 196 k-points, 1,372-point k-mesh for the density of states): 72 s on 16 vCPUs (Intel Xeon)."]}}